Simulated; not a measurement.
{"formula": "CaMnO2", "space_group": "Pmmn", "property": "band gap", "method": {"name": "HSE06, without phonons or spin–orbit coupling", "program": "dft", "known_error": "In our tests on eight chalcogenides of divalent manganese, HSE06 missed the measured gap by 0.3 eV on average, and was about 1 eV too narrow in the one oxide."}, "notes": ["Whether the gap is direct is judged in the zone of the magnetic cell, which is twice as large as the crystal's primitive cell and folds its bands.", "Excitations within a partly filled d shell can absorb light far below this gap.", "The remaining notes are on the crystal's structure and ground state.", "r²SCAN+U can choose the wrong magnetic order, or give one to a crystal that really has none."], "structure": {"origin_choice": 2, "cell": {"a": 3.247, "b": 4.674, "c": 6.484}, "sites": [["Ca", "2a", 0.25, 0.25, 0.1342], ["Mn", "2a", 0.25, 0.25, 0.6211], ["O", "2b", 0.25, 0.75, 0.1346], ["O", "2b", 0.25, 0.75, 0.6089]], "relaxed_in": "r²SCAN+U (U = 1.7 eV on Mn)", "starting_structure": "a calculated one from the Materials Project"}, "values": {"band_gap_eV": 3.78, "gap_type": "indirect", "least_direct_gap_eV": 3.92, "sizes_of_the_largest_moments_within_atomic_spheres_μB": {"Mn": 4.26}}, "ground_state": {"method": "r²SCAN+U", "program": "dft", "energy_above_hull_meV_per_atom": 19, "band_gap_eV": 2.96, "magnetic_order": "antiferromagnetic"}, "run_times": {"this_property": ["HSE06 single point with band energies (16 atoms, 40 k-points, bands at 4 k-points, spin-polarised): 25 s on 16 vCPUs (AMD EPYC)."]}}